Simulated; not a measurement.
{"material": "amorphous SiO₂/largely crystalline HfO₂ with an oxide layer of 75% Lu and 25% Be", "family": "dipole layers between amorphous silica and largely crystalline hafnia", "design": {"dopant": "Lu", "codopant": "Be", "share": 25}, "added_cations_1e14_per_cm2": {"Be": 1.81, "Lu": 5.44}, "method": "Learned potentials made this structure. NEP89 quenched the two films, and PET-MAD relaxed them, and then, with every mass set to 25 u, melted the middle of the stack at 5000 K, held it at 3200 K for 4.5 ps, cooled it to 1400 K in 9 ps and then to 100 K, and relaxed it. r²SCAN at 500 eV (PAW, Γ point, dipole correction) then relaxed it for up to 12 steps, towards 0.12 eV/Å. Atoms tagged 0 stayed where the potentials put them, and those tagged 2 moved as one body. The undoped stacks' and crystalline oxides' values were calculated beforehand in the DFT code, with the same PAW files. A threshold shift is the vacuum step of a blank, which is the same stack with a layer of HfO₂, less this stack's.", "check_against_measurements": "This method missed its check: for six elements, differences between mean shifts were 0.32 V off, where 0.25 was allowed and predicting no change gives 0.44. That supports a large change's direction, and not its size. The other quantities are unchecked. No measured shift was compared for Be. No measured shift was compared for Lu.", "limits": "There is no silicon channel, gate metal or fixed charge, and the layer was put at the interface by hand. The potentials have no explicit long-range electrostatics. PET-MAD's energies favour large dipoles more than r²SCAN's do, so it probably exaggerates differences between layers. The slab's free faces can set its gap. The melt's height is fixed by an assumed volume for each oxide, which the added thickness mostly repeats.", "note": "This is one small glass. Its step scatters from glass to glass by 0.6 to 1.2 V, depending on the layer, so only the mean of many is a prediction. A state's shares are as the DFT code divides it among the atoms, and another division would give other shares.", "zero_of_the_shifts": "The blank only adds HfO₂ to HfO₂, which should shift nothing, yet its vacuum step lies 0.26 ± 0.05 V from that of the stack with no layer, for an unknown cause. So the zero of these shifts is unsure by about that much, and those from the blank were mostly more negative than the measured ones. This layer's mean shift is negative from the blank and positive from the stack with no layer, so the calculation doesn't show which way it moves a threshold.", "threshold_shift_of_all_cells_V": {"mean": -0.246, "standard_error": 0.077, "cells": 128, "mean_from_the_stack_with_no_layer": 0.019}, "r2SCAN": {"vacuum_step_hafnia_less_silica_eV": -1.191, "slab_gap_eV": 4.4, "highest_filled_state_shares": {"Si": 0.02, "O": 0.91, "Hf": 0.0, "Be": 0.0, "Lu": 0.06}, "lowest_empty_state_shares": {"Si": 0.0, "O": 0.4, "Hf": 0.6, "Be": 0.0, "Lu": 0.0}, "threshold_shift_V": -1.211, "largest_force_left_eV_per_angstrom": 0.87, "dopants": {"Be": {"effective_coordination_number": 3.36, "oxygen_bond_angstrom": 1.587, "share_of_its_oxygens_on_Si": 0.43, "share_of_its_oxygens_on_Hf": 0.43}, "Lu": {"effective_coordination_number": 4.95, "oxygen_bond_angstrom": 2.183, "share_of_its_oxygens_on_Si": 0.61, "share_of_its_oxygens_on_Hf": 0.5}}, "Si_O_Si_bridges": 39, "oxygens_on_one_Si": 18, "O_O_bonds": 0}, "structure_from_the_learned_potentials": {"cell_angstrom": [10.5, 10.5, 29.0], "elements": "Si O O O O O Si Si Si O O Si O O O O Si O Si O O Si Si O O O Si O O Si O O Si Si O Si O Si O O Si Si Si O O O O O Si O O O O O O O O O Si O O O Si O Si O Si O O O Si O Hf Hf Hf O O O O O O O O O O O O Hf Hf Hf O O Hf Hf Hf O Hf Hf O Hf Hf O O O O O Hf O O O Hf Hf O Hf O O O Hf O Hf O O O O O O O O Hf O O O O O O Hf Hf Hf O Hf O O O O Be O O O Lu Lu O O O O Lu O Lu Lu O O O Lu Be", "tags": "1110001011101001010110000001010001111000110010010101001010110110100101012222112221122111111211222121212111221111211122122111122222122121222111221111111111111111111", "positions_angstrom": [[7.727, 5.033, 14.61], [9.014, 5.709, 9.982], [5.596, 9.288, 10.446], [1.648, 9.165, 5.78], [3.771, 7.743, 5.403], [7.476, 1.032, 6.044], [3.72, 4.522, 14.91], [8.667, 5.42, 8.457], [8.389, 7.804, 16.01], [2.634, 0.204, 14.474], [4.921, 4.702, 11.16], [5.131, 8.196, 6.19], [1.785, 1.41, 12.309], [7.151, 5.95, 8.337], [3.136, 3.356, 7.346], [4.831, 9.372, 13.193], [9.757, 3.975, 6.434], [9.799, 8.549, 15.949], [4.71, 3.02, 7.318], [4.012, 2.264, 11.149], [0.822, 7.86, 10.462], [0.182, 9.459, 6.396], [2.316, 7.725, 6.099], [6.136, 0.165, 8.066], [9.752, 8.157, 6.059], [8.655, 4.036, 7.623], [6.038, 0.501, 6.506], [8.883, 1.278, 12.368], [9.465, 2.635, 5.629], [2.294, 8.065, 11.018], [4.958, 1.707, 6.38], [1.26, 6.576, 5.68], [10.224, 6.617, 6.244], [7.446, 0.715, 11.974], [4.31, 5.578, 13.731], [4.169, 3.483, 10.166], [8.505, 6.342, 15.209], [5.891, 5.716, 7.348], [1.317, 1.88, 8.647], [0.708, 3.971, 7.151], [6.724, 10.047, 9.459], [5.419, 5.583, 12.486], [0.189, 0.71, 8.806], [9.818, 6.382, 7.816], [2.489, 9.735, 10.99], [0.458, 9.828, 7.972], [9.933, 0.17, 5.681], [7.181, 0.819, 10.389], [9.016, 1.282, 6.397], [2.134, 4.67, 15.355], [6.062, 6.858, 6.174], [0.093, 0.319, 10.356], [9.345, 1.273, 8.018], [4.539, 5.926, 8.239], [3.473, 7.484, 10.063], [2.402, 7.455, 7.709], [0.627, 9.926, 12.916], [9.585, 5.311, 5.506], [1.294, 0.702, 13.751], [2.602, 3.958, 9.596], [4.741, 8.423, 7.76], [7.258, 9.528, 12.398], [1.216, 0.078, 11.488], [5.104, 2.772, 8.862], [5.804, 8.768, 11.978], [5.697, 9.625, 5.683], [1.774, 3.389, 8.217], [2.484, 7.549, 12.508], [5.662, 4.224, 6.748], [6.863, 5.151, 13.219], [3.788, 7.325, 8.516], [7.97, 9.051, 9.253], [4.319, 4.487, 23.157], [7.819, 9.74, 23.176], [6.069, 1.823, 22.061], [7.819, 0.708, 21.783], [4.481, 7.096, 17.88], [8.23, 0.932, 14.814], [6.071, 8.445, 23.545], [4.32, 3.234, 21.573], [7.823, 8.489, 21.59], [9.655, 4.546, 19.815], [7.873, 4.997, 18.088], [6.067, 5.634, 23.59], [6.066, 0.389, 23.597], [4.237, 9.963, 17.848], [4.193, 2.027, 18.037], [4.194, 3.347, 19.516], [4.377, 8.477, 19.404], [5.952, 5.737, 17.511], [6.193, 7.359, 19.884], [4.319, 0.707, 21.775], [9.562, 6.016, 18.436], [0.878, 3.462, 19.334], [4.319, 9.741, 23.172], [0.819, 0.708, 21.776], [0.819, 4.489, 23.163], [7.772, 3.478, 19.465], [4.321, 8.487, 21.589], [7.526, 2.475, 15.928], [7.818, 4.487, 23.161], [4.033, 3.051, 14.378], [2.569, 0.391, 23.593], [7.868, 10.354, 17.966], [0.244, 1.664, 14.46], [2.468, 2.055, 19.955], [2.571, 7.077, 22.07], [9.566, 3.195, 23.536], [9.482, 2.048, 19.681], [2.582, 7.353, 19.897], [2.626, 0.669, 18.314], [0.917, 8.65, 19.515], [9.572, 8.448, 23.546], [7.784, 8.766, 19.45], [5.672, 4.607, 19.083], [8.056, 7.459, 17.648], [7.82, 5.963, 21.778], [9.568, 1.826, 22.065], [2.069, 7.815, 15.926], [9.571, 7.078, 22.071], [2.571, 5.636, 23.591], [2.571, 9.86, 19.784], [6.038, 9.827, 19.634], [9.659, 9.778, 19.655], [2.613, 4.527, 19.059], [2.57, 3.196, 23.528], [0.814, 3.235, 21.579], [9.57, 0.39, 23.597], [2.569, 1.824, 22.059], [7.819, 3.235, 21.576], [6.043, 2.11, 19.984], [9.569, 5.636, 23.591], [0.821, 5.96, 21.777], [9.51, 7.303, 19.972], [0.82, 8.486, 21.589], [9.723, 0.695, 18.132], [0.819, 9.742, 23.172], [6.07, 7.078, 22.069], [6.068, 3.193, 23.53], [5.913, 0.78, 18.176], [7.101, 2.479, 17.881], [9.305, 2.227, 16.816], [4.32, 5.96, 21.772], [2.569, 8.448, 23.543], [9.26, 1.401, 13.816], [8.819, 3.8, 14.667], [5.729, 7.15, 12.066], [1.107, 2.104, 17.779], [2.971, 8.53, 14.187], [2.484, 6.093, 17.295], [6.702, 4.505, 15.79], [4.328, 5.065, 16.381], [0.439, 4.741, 17.59], [6.249, 1.296, 12.922], [9.492, 7.724, 9.707], [5.991, 1.067, 16.097], [6.547, 10.204, 14.606], [0.368, 3.393, 15.882], [0.63, 7.353, 17.929], [7.023, 8.424, 15.488], [0.933, 9.98, 17.735], [4.134, 1.521, 12.997], [0.712, 8.316, 16.592]]}, "structure_after_r2SCAN": {"cell_angstrom": [10.5, 10.5, 29.0], "elements": "Si O O O O O Si Si Si O O Si O O O O Si O Si O O Si Si O O O Si O O Si O O Si Si O Si O Si O O Si Si Si O O O O O Si O O O O O O O O O Si O O O Si O Si O Si O O O Si O Hf Hf Hf O O O O O O O O O O O O Hf Hf Hf O O Hf Hf Hf O Hf Hf O Hf Hf O O O O O Hf O O O Hf Hf O Hf O O O Hf O Hf O O O O O O O O Hf O O O O O O Hf Hf Hf O Hf O O O O Be O O O Lu Lu O O O O Lu O Lu Lu O O O Lu Be", "tags": "1110001011101001010110000001010001111000110010010101001010110110100101012222112221122111111211222121212111221111211122122111122222122121222111221111111111111111111", "positions_angstrom": [[7.382, 4.64, 14.065], [9.017, 5.657, 9.992], [5.497, 9.24, 10.285], [1.648, 9.165, 5.78], [3.771, 7.743, 5.403], [7.476, 1.032, 6.044], [3.343, 4.178, 14.537], [8.667, 5.42, 8.457], [7.768, 7.223, 15.34], [2.291, -0.243, 14.765], [4.703, 4.654, 10.959], [5.131, 8.196, 6.19], [1.872, 1.072, 12.427], [7.151, 5.95, 8.337], [3.136, 3.356, 7.346], [4.769, 9.396, 13.008], [9.757, 3.975, 6.434], [8.959, 8.246, 15.086], [4.71, 3.02, 7.318], [4.018, 2.112, 11.107], [0.814, 7.663, 10.646], [0.182, 9.459, 6.396], [2.316, 7.725, 6.099], [6.136, 0.165, 8.066], [9.752, 8.157, 6.059], [8.655, 4.036, 7.623], [6.038, 0.501, 6.506], [8.901, 0.834, 12.359], [9.465, 2.635, 5.629], [2.318, 7.98, 11.097], [4.958, 1.707, 6.38], [1.26, 6.576, 5.68], [10.224, 6.617, 6.244], [7.417, 0.559, 11.923], [4.07, 5.36, 13.534], [4.086, 3.351, 10.125], [8.282, 5.776, 14.825], [5.891, 5.716, 7.348], [1.317, 1.88, 8.647], [0.708, 3.971, 7.151], [6.703, 10.004, 9.418], [5.144, 5.51, 12.259], [0.189, 0.71, 8.806], [9.818, 6.382, 7.816], [2.442, 9.634, 10.833], [0.458, 9.828, 7.972], [9.933, 0.17, 5.681], [7.078, 0.788, 10.383], [9.016, 1.282, 6.397], [1.702, 4.27, 14.709], [6.062, 6.858, 6.174], [0.08, 0.327, 10.355], [9.345, 1.273, 8.018], [4.539, 5.926, 8.239], [3.43, 7.391, 10.066], [2.402, 7.455, 7.709], [0.502, 9.682, 12.752], [9.585, 5.311, 5.506], [1.2, 0.281, 13.742], [2.544, 3.892, 9.607], [4.741, 8.423, 7.76], [7.138, 9.351, 12.222], [1.195, -0.084, 11.438], [5.104, 2.772, 8.862], [5.61, 8.676, 11.797], [5.697, 9.625, 5.683], [1.774, 3.389, 8.217], [2.68, 7.677, 12.618], [5.662, 4.224, 6.748], [6.664, 5.034, 12.694], [3.788, 7.325, 8.516], [7.98, 9.039, 9.287], [3.576, 3.889, 22.201], [7.076, 9.142, 22.219], [5.325, 1.225, 21.104], [7.076, 0.11, 20.827], [3.826, 6.938, 16.772], [8.25, 0.522, 14.965], [5.327, 7.847, 22.588], [3.577, 2.636, 20.616], [7.079, 7.891, 20.634], [8.99, 3.997, 18.974], [7.133, 4.603, 17.442], [5.323, 5.036, 22.634], [5.322, -0.21, 22.64], [3.576, 9.485, 16.864], [3.414, 1.542, 17.032], [3.532, 2.835, 18.554], [3.597, 8.093, 18.44], [5.3, 5.436, 17.112], [5.423, 6.786, 18.822], [3.576, 0.109, 20.819], [8.869, 5.49, 17.638], [0.212, 2.94, 18.512], [3.575, 9.143, 22.216], [0.075, 0.11, 20.82], [0.075, 3.89, 22.207], [7.198, 2.856, 18.469], [3.578, 7.889, 20.633], [6.803, 2.182, 15.139], [7.074, 3.889, 22.205], [3.912, 2.767, 14.098], [1.826, -0.207, 22.637], [7.038, 9.869, 16.97], [0.088, 1.265, 14.323], [1.762, 1.461, 18.989], [1.827, 6.479, 21.114], [8.822, 2.597, 22.58], [8.745, 1.418, 18.855], [1.832, 6.807, 18.812], [1.88, 0.209, 17.198], [0.117, 8.226, 18.576], [8.829, 7.849, 22.59], [7.06, 8.337, 18.554], [4.976, 4.175, 18.557], [7.372, 7.016, 16.936], [7.076, 5.364, 20.821], [8.825, 1.228, 21.108], [1.429, 7.532, 15.391], [8.827, 6.48, 21.115], [1.827, 5.038, 22.634], [1.843, 9.337, 18.688], [5.289, 9.311, 18.746], [8.877, 9.329, 18.591], [1.928, 4.011, 18.372], [1.827, 2.598, 22.572], [0.071, 2.637, 20.622], [8.827, -0.208, 22.641], [1.826, 1.226, 21.103], [7.075, 2.637, 20.619], [5.304, 1.49, 19.042], [8.825, 5.038, 22.634], [0.077, 5.362, 20.82], [8.802, 6.831, 19.097], [0.076, 7.888, 20.633], [8.939, 0.321, 17.033], [0.076, 9.144, 22.215], [5.326, 6.48, 21.113], [5.324, 2.595, 22.574], [5.135, 0.325, 17.266], [6.015, 2.186, 16.932], [8.401, 2.387, 16.536], [3.577, 5.362, 20.816], [1.826, 7.85, 22.587], [9.197, 0.828, 13.799], [8.382, 3.362, 14.019], [5.47, 7.081, 11.887], [0.315, 1.662, 16.898], [3.159, 8.128, 14.573], [1.799, 5.767, 16.746], [6.226, 4.173, 15.1], [3.741, 4.532, 16.109], [-0.069, 4.401, 16.901], [6.427, 1.265, 13.025], [9.471, 7.677, 9.885], [5.403, 0.545, 15.199], [6.673, 9.639, 14.399], [-0.221, 3.195, 15.196], [-0.263, 6.977, 17.029], [6.352, 7.608, 14.732], [0.118, 9.556, 16.72], [4.169, 1.137, 12.886], [-0.034, 8.038, 15.786]]}, "run_times": ["melt and quench of 2 cells with the learned potential PET-MAD, 64 runs (163 atoms): 2,660 to 5,688 s each on 4 vCPUs (AMD EPYC, Intel Xeon).", "r²SCAN relaxation, 128 runs (163 atoms): 134 to 571 s each on 16 vCPUs (AMD EPYC, Intel Xeon).", "HSE06 single point, 4 runs (163 atoms): 427 to 854 s each on 16 vCPUs (AMD EPYC, Intel Xeon)."]}